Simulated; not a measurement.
{"series": "Knocking Hf, kicked with any ligands of its own, off a rearranged form of bare monoclinic HfO₂(001), along the normal, after a modification (6 in the cell, or 5.7 per nm²)", "what_changes": "the modifier, and with it the site", "about": "These values are gathered from the members' own records, and the series may have further members that aren't given here. A pair of members is compared in the methods that have both. The methods disagree on it if two put it in opposite orders, each by more than any stated margin, and it's otherwise too close to tell if one is within that margin. Signs are counted likewise. A percentage is null where the mean size is within the margin. Agreement between methods doesn't show that they're right.", "quantities": [{"quantity": "the least kick that takes it off, in eV", "methods_and_checks": ["Molecular dynamics in r²SCAN in VASP, on few k-points, with each threshold found to within 3%. Where surfaces are compared, each has one site, chosen for its few bonds to the host, and beside a foreign atom if any is. It needn't be the easiest site. A group's atoms all get the same velocity, and the threshold for a recoil of just one of them could be quite different. A sample was searched again in other functionals. Three thresholds in r²SCAN were checked against electron-beam damage. A threshold's largest part is the energy to free an atom, which was checked by 24 elements' cohesive energies, without zero-point or spin–orbit terms. In r²SCAN those are a mean of 0.36 eV (6%) off, and the differences between elements 0.51 eV (25%), of which 94% have the right sign. The three thresholds meet the marks that were set beforehand, and those differences miss theirs, of 20%. Neither check has a surface of this sort, so it's unchecked."], "members": [{"member": "O replaced by 2 Cl: HfCl₂ from atom 85, with 3 bonds to Cl and O", "note": "HfCl₄ leaves. Its own record lists doubts.", "r²SCAN": 3.91}, {"member": "O replaced by 2 F: HfF from atom 86, with 6 bonds to F and O", "note": "HfF₄ leaves. Its own record lists doubts.", "r²SCAN": 12.2, "PBEsol": 11.3, "RPBE": 8.73}, {"member": "added HCl: HfCl from atom 78, with 6 bonds to Cl and O", "note": "HfCl₂(OH)₂ leaves. Its own record lists doubts.", "r²SCAN": 15.0}]}, {"quantity": "the frozen removal energy, in eV", "methods_and_checks": ["In VASP, on few k-points. The energy to take the kicked atoms far away with every atom frozen, theirs and the slab's, as single points on the r²SCAN structure. The slab and the free atoms are each neutral, and each the lowest that a few starting spins led to. The other methods start from r²SCAN's electronic states, and only rVV10 has long-range dispersion. Nothing relaxes, so it's more than a desorption energy. It can't be measured."], "members": [{"member": "O replaced by 2 Cl: HfCl₂ from atom 85, with 3 bonds to Cl and O", "note": "Its own record lists doubts.", "r²SCAN": 11.51, "r²SCAN+rVV10": 11.9, "PBEsol": 11.29, "RPBE": 9.94, "HSE06": 11.58}, {"member": "O replaced by 2 F: HfF from atom 86, with 6 bonds to F and O", "note": "Its own record lists doubts.", "r²SCAN": 20.83, "r²SCAN+rVV10": 21.21, "PBEsol": 20.3, "RPBE": 18.16, "HSE06": 21.08}, {"member": "added HCl: HfCl from atom 78, with 6 bonds to Cl and O", "note": "Its own record lists doubts.", "r²SCAN": 20.43, "r²SCAN+rVV10": 20.93, "PBEsol": 20.04, "RPBE": 17.54, "HSE06": 20.51}], "agreement": {"margin": 0.1, "all methods": {"on_each_member's_sign": {"agree": 3, "disagree": 0}, "on_each_pair's_order": {"agree": 3, "disagree": 0}}, "r²SCAN+rVV10 against r²SCAN": {"on_each_member's_sign": {"agree": 3, "disagree": 0}, "on_each_pair's_order": {"agree": 3, "disagree": 0}, "mean_difference": 0.423, "mean_absolute_difference_as_percent_of_the_mean_size": 2.4, "mean_absolute_difference_in_changes_between_members_as_percent_of_their_mean_size": 1.3}, "PBEsol against r²SCAN": {"on_each_member's_sign": {"agree": 3, "disagree": 0}, "on_each_pair's_order": {"agree": 3, "disagree": 0}, "mean_difference": -0.38, "mean_absolute_difference_as_percent_of_the_mean_size": 2.2, "mean_absolute_difference_in_changes_between_members_as_percent_of_their_mean_size": 3.3}, "RPBE against r²SCAN": {"on_each_member's_sign": {"agree": 3, "disagree": 0}, "on_each_pair's_order": {"agree": 3, "disagree": 0}, "mean_difference": -2.38, "mean_absolute_difference_as_percent_of_the_mean_size": 13.5, "mean_absolute_difference_in_changes_between_members_as_percent_of_their_mean_size": 14.2}, "HSE06 against r²SCAN": {"on_each_member's_sign": {"agree": 3, "disagree": 0}, "on_each_pair's_order": {"agree": 3, "disagree": 0}, "mean_difference": 0.133, "mean_absolute_difference_as_percent_of_the_mean_size": 0.8, "mean_absolute_difference_in_changes_between_members_as_percent_of_their_mean_size": 1.9}}}]}